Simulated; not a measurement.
{"property": "adsorption energy", "adsorbate": "MgCp2", "adsorbate_name": "bis(cyclopentadienyl)magnesium", "adsorbate_formula": "C10H10Mg", "surface": "Mo(110), with half a layer of O in threefold hollows (2×1)", "series": ["Adsorption of the compounds MCp2 on Mo(110), with half a layer of O in threefold hollows (2×1), changing the central atom M", "Adsorption of MgCp2 on metals with adsorbed O, changing the metal, with its usual cover of O", "Adsorption of MgCp2 on the metals, nitrides and oxides that meet in selective deposition, changing the surface"], "definition": "The energy of the slab with one adsorbate, less those of the relaxed clean slab and the free adsorbate, so that a negative one means binding. It has no zero-point, thermal or spin–orbit term.", "method": "Plane-wave PAW DFT, with a dipole correction and Gaussian smearing of 0.2 eV, extrapolated to none. r²SCAN+rVV10 relaxed the slabs at a cutoff of 570 eV with a Γ-centred 3×3 mesh. rev-vdW-DF2 and vdW-DF2 each relaxed the lowest structure and its references again, with no search of its own (so a looser form may be lower in it) and with the slab scaled to its own lattice, at 510 eV (570 for vdW-DF2). The free adsorbate is in a box, at Γ with 0.01 eV of smearing, relaxed from a conformer that the learned potential OrbMol chose. The DFT code's cutoffs are the middle of a smooth edge, and its single points have its search for lower electronic states. The slab's runs have no spin.", "slab": "The slab was cut from the bulk crystal, with 4 atomic layers. The lowest 2 are held at the bulk's places. Its cell has 64 Mo and 8 O, and one adsorbate on one side, which is 0.89 per nm².", "search": "The learned potential PET-MAD with D3 and another learned potential proposed poses from 240 starts and 48 further moves. DFT took a few steps in 14 trials, and went on to relax 4. The search was for the whole molecule, and didn't look for its reactions, whose products may lie much lower. A further search with PET-MAD, from 80 more starts, let the molecule's ligands slip on its metal, and DFT's trials include its best whole poses. Starts were put in contact, so a barrier may lie between the gas and a structure here.", "known_errors": "This sort of face wasn't checked against measurements. On others r²SCAN+rVV10 mostly bound small adsorbates too strongly, with mean errors of 23% for atoms, radicals and CO on bare metals, 31% for other molecules there and 41% on bare conducting compounds. Against the RPA on its own structures, on Cu, Ru, Mo and TiN, r²SCAN+rVV10 bound molecules more strongly by 0.42 eV on average (44%, in 38 cases), and atoms and radicals by 0.45 eV (12%, in 17). rev-vdW-DF2 did so by 21% and 13%. In 70 random cases, two searches that were at least as thorough as this one differed by over 0.05 eV in five (by up to 1.2 eV, or about 50%), and in a sixth only one of them found a minimum with the molecule whole. So a lower structure is missed in a few per cent or more. In 25 cases, 1.3 to 2 times the area moved the energy by 0.02 eV on average (1%), and 0.19 at most. On ten metallic faces two more held layers moved CO's and O's energies by 0.06 eV on average (2%), and by 0.13 at most.", "notes": ["A ligand has slipped or loosened, so that 6 of the molecule's 10 Mg–C bonds are still near a normal length.", "The pattern of O is borrowed from W(110)."], "doubts": ["Some of these results are doubtful; see the notes after them."], "adsorption_energy_eV": {"r²SCAN+rVV10": -1.88, "rev-vdW-DF2": -1.65, "vdW-DF2": -1.32}, "agreement": "The 3 functionals agree on the sign. They span 0.56 eV, or 30% of r²SCAN+rVV10's value.", "in_r²SCAN+rVV10": {"geometry": {"about": "A bond here is a distance within 0.4 Å of the sum of two covalent radii, or 0.3 Å with H.", "binding": "Its Mg is bonded to 2 O of the surface; 1 of its C is bonded to 2 Mo of the surface; 1 of its H is bonded to 1 Mo of the surface. Within the adsorbate 3 Mg–C bonds opened.", "bonds_to_the_surface": {"adsorbate Mg (which had bonds to 10 C) to surface O (which had bonds to 3 Mo)": {"ang": [2.05, 2.08], "bond_index_ICOBI": [0.13, 0.14]}, "adsorbate C (which had bonds to 2 C, 1 H and 1 Mg) to surface Mo (which had 1 O among its neighbours)": {"ang": [2.4], "bond_index_ICOBI": [0.34]}, "adsorbate C (which had bonds to 2 C, 1 H and 1 Mg) to surface Mo (which had 2 O among its neighbours)": {"ang": [2.53], "bond_index_ICOBI": [0.18]}, "adsorbate H (which had bonds to 1 C) to surface Mo (which had 2 O among its neighbours)": {"ang": [2.12], "bond_index_ICOBI": [0.06]}}, "height_of_its_lowest_C_over_the_outermost_O_ang": 1.04, "its_most_changed_bonds_free_and_adsorbed_ang": {"Mg–C": [[2.322, 3.631], [2.322, 3.463], [2.322, 3.034], [2.322, 2.741]], "C–C": [[1.418, 1.372], [1.418, 1.457], [1.418, 1.456], [1.418, 1.386]], "C–H": [[1.08, 1.104], [1.08, 1.083], [1.08, 1.083], [1.08, 1.082]]}, "largest_move_in_the_slab_but_for_H_ang": {"O": 0.22}, "shortest_distance_to_its_periodic_images_ang": 3.23}, "parts_of_the_energy_eV": {"straining_the_slab": 0.56, "straining_the_adsorbate": 2.74, "between_its_periodic_images_without_the_slab": -0.03, "joining_the_two_in_those_shapes": -5.15}, "rVV10's_term_within_the_whole_eV": -0.87, "bader_charges_e": {"net_on_the_adsorbate's_atoms": 0.44, "at_its_closest_bonds_before_and_after": {"adsorbate Mg (which had bonds to 10 C)": [1.71, 1.74], "surface O (which had bonds to 3 Mo)": [-1.09, -1.25], "surface Mo (which had 1 O among its neighbours)": [0.37, 0.51], "adsorbate C (which had bonds to 2 C, 1 H and 1 Mg)": [-0.2, -0.32]}}, "dipole_of_the_free_adsorbate_debye": 0.0, "work_function_clean_and_covered_eV": [5.17, 4.44], "d_band_centre_of_the_clean_site_from_the_fermi_level_eV": {"Mo": -0.37}, "structure": {"about": "In Å, from the slab's nearest atom, with z along the outward normal.", "cell_ang": [[10.891, 0.0, 0.0], [-3.63, 10.268, 0.0], [0.0, 0.0, 29.0]], "adsorbate": ["Mg 0.74 -1.12 1.54", "C -1.51 -0.07 2.69", "C -1.39 -1.50 2.59", "C -2.18 -1.93 1.54", "C -2.82 -0.77 0.94", "C -2.38 0.37 1.73", "H -1.02 0.55 3.43", "H -0.88 -2.15 3.29", "H -2.45 -2.96 1.35", "H -3.92 -0.86 0.90", "H -2.71 1.39 1.58", "C 2.40 -1.99 2.99", "C 3.16 -1.31 2.01", "C 2.85 0.07 2.09", "C 1.90 0.25 3.13", "C 1.64 -1.02 3.70", "H 2.44 -3.05 3.20", "H 3.91 -1.77 1.38", "H 3.32 0.86 1.52", "H 1.49 1.19 3.45", "H 1.00 -1.22 4.55"], "nearest_atoms_of_the_slab": ["O 0.00 0.00 0.00", "O 0.81 -2.49 -0.02", "Mo -4.17 -0.90 -1.21", "O -5.64 0.04 -0.13", "O -4.77 -2.62 -0.15", "Mo -1.61 -0.88 -1.13", "O 4.36 2.60 -0.14", "O -1.03 2.60 -0.13", "Mo -3.31 -3.50 -1.27", "Mo 3.84 -0.81 -1.32", "Mo 1.26 -0.91 -1.34", "Mo -2.49 1.79 -1.33", "O -3.81 -5.12 -0.14", "Mo 2.95 1.76 -1.34", "Mo -0.69 -3.34 -1.30", "Mo 4.73 -3.38 -1.35", "Mo -5.10 1.65 -1.26", "Mo 2.16 -3.48 -1.24"]}}, "as_the_other_functionals_relaxed_it": {"rev-vdW-DF2": {"lattice_longer_by_percent": 0.1, "bond_from_its_Mg_to_O_ang": 2.07}, "vdW-DF2": {"lattice_longer_by_percent": 2.7, "binding": "Its Mg is bonded to 2 O of the surface. Within the adsorbate 5 Mg–C bonds opened.", "bond_from_its_Mg_to_O_ang": 2.05}}, "orbital_levels_from_the_vacuum_eV": {"about": "An empty level within 1.2 eV of the vacuum is left out.", "r²SCAN+rVV10": {"free_adsorbate": {"highest_filled": -5.53}}}, "notes_on_the_results": {"doubts": ["It counts as whole, but has 4 Mg–C bonds stretched by over 18%, and so has gone part of the way to a reaction."]}, "runs_below": "They are those on the slab with its adsorbate, and any that ran out of memory. The references' had like inputs, and are left out with their warnings. The first steps were stopped after six on purpose, which the DFT code can call a failure.", "run_times": ["relaxations with a learned potential, and not DFT (93 atoms): 37 s on one shared H100.", "search for poses with the learned potential PET-MAD-S 1.6.0 and D3, 2 runs (93 atoms): 1,248 to 1,344 s each on 16 vCPUs (AMD EPYC).", "r²SCAN+rVV10 first steps from several poses in the DFT code, 4 runs (93 atoms): 1,229 to 5,512 s each on 8 vCPUs (AMD EPYC, Intel Xeon).", "r²SCAN+rVV10 relaxation, 5 runs (93 atoms): 1,060 to 2,796 s each on 8 vCPUs (AMD EPYC).", "r²SCAN+rVV10 single point (93 atoms): 1,197 s on 16 vCPUs (Intel Xeon).", "run in the DFT code that needed more memory, 2 runs: 99 to 353 s each on 8 vCPUs (AMD EPYC).", "rev-vdW-DF2 relaxation (93 atoms): 5,014 s on 8 vCPUs (Intel Xeon).", "rev-vdW-DF2 single point (93 atoms): 217 s on 16 vCPUs (Intel Xeon).", "vdW-DF2 relaxation (93 atoms): 1,409 s on 16 vCPUs (AMD EPYC).", "vdW-DF2 single point (93 atoms): 245 s on 16 vCPUs (Intel Xeon)."]}